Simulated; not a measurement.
{"formula": "SrPt2SnSb", "space_group": "P4/nmm", "property": "Mössbauer parameters", "of": {"nucleus": "121Sb"}, "method": {"name": "r²SCAN", "program": "dft", "known_error": "In our tests its isomer shifts missed 16 measured ones by 0.5 mm/s on average, and its quadrupole couplings missed 83 measured ones of various elements, three of them Sb's, by 10% in the median."}, "notes": ["The parameters are for atoms at rest. Velocities are for the γ ray of 37.13 keV. The coupling is eQVzz, for the ground level's tabulated quadrupole moment Q of −543 mb (Stone, IAEA, INDC(NDS)-0833, 2021).", "The isomer shift is against InSb, from the density at the nucleus by a straight line that is fitted to the measured shifts of 16 sites. In our tests that line put InSb itself at +0.47 mm/s, and not at zero. How well it ranks similar crystals hasn't been tested.", "Spin–orbit coupling is left out, which can move the gradients at and beside Pt, Sn and Sb. In our tests it moved some heavy elements' by next to nothing, and Bi's in Bi₂Se₃ by over half."], "caution": "Some of these results are doubtful; see the notes after them.", "values": {"sites": {"Sb": {"isomer_shift_mm_per_s": 1.51, "quadrupole_coupling_mm_per_s": -0.7, "Vzz_1e21_V_per_m2": 1.59, "asymmetry": 0, "Vzz_axis": "along c (towards a neighbouring Pt)"}}}, "structure": {"origin_choice": 2, "cell": {"a": 4.637, "c": 10.741}, "sites": [["Sr", "2c", 0.25, 0.25, 0.2427], ["Pt", "2a", 0.75, 0.25, 0], ["Pt", "2c", 0.25, 0.25, 0.6279], ["Sn", "2b", 0.75, 0.25, 0.5], ["Sb", "2c", 0.25, 0.25, 0.8731]], "relaxed_in": "r²SCAN", "starting_structure": "a calculated one from the Open Quantum Materials Database"}, "ground_state": {"method": "r²SCAN", "program": "dft", "energy_above_hull_meV_per_atom": 27, "magnetic_order": "none"}, "notes_on_the_results": {"notes": ["At Sb, a coarser mesh of k-points changes the quadrupole coupling by 0.05 mm/s.", "By Löwdin's projections, Sb's valence shell holds 1.53 s and 3.43 p electrons, of which the p orbital along the axis of Vzz holds 1.11 electrons, and the two across it 1.16 each on average. These counts move charge from anions to cations, so they compare only between sites with like neighbours, and to about 0.03 electron. In our tests an imbalance of under 0.2 electron followed the gradient poorly. In a few test crystals an s electron was worth about −19 mm/s of shift, and a p electron +1."]}, "run_times": {"this_property": ["r²SCAN single point with electric field gradients (10 atoms, 1,690 k-points): 17 s on 16 vCPUs (AMD EPYC).", "r²SCAN single point with electric field gradients (10 atoms, 784 k-points): 39 s on 4 vCPUs (Intel Xeon).", "r²SCAN single point (10 atoms, 384 k-points): 36 s on 4 vCPUs (Intel Xeon).", "Together these used 9.5 vCPU-minutes."]}}